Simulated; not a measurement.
{"formula": "Bi2CuTiO6", "space_group": "P2_1/c", "property": "magnetic ground state among collinear orders", "method": {"name": "r²SCAN+U (U = 3 eV on Cu and 1.4 eV on Ti)", "program": "dft", "known_error": "It can choose the wrong order, or give one to a crystal that really has none, and on three antiferromagnets of divalent Cu in our tests, r²SCAN with a U made the strongest coupling 1.3 to 1.9 times the measured one. Its competing phases and elements may have used any of our builds. Put on one zero, their energies agreed within 0.13 meV per atom in nine of ten, but about one magnetic run in fifty ended in another state."}, "notes": ["The moments are spins alone, and a site's is that within a sphere whose radius is about 0.4 of its atom's shortest bond.", "A label such as O1 counts that element's sites, in the structure's order.", "The values with spin–orbit coupling rest on a further run, with no atom moved and the spins started along c. All the others leave it out.", "In our tests on ten oxides and oxychlorides of divalent Cu, the gap in r²SCAN with a U missed measured ones by 0.4 eV on average, and was from 1.0 too narrow to 0.4 too wide.", "Where Cu is beyond divalent, the gap and the moments can be false: r²SCAN with a U gave both to LaCuO₃, whose films are paramagnetic metals (Wang et al., arXiv:2504.07369, 2025)."], "caution": "Some of these results are doubtful; see the notes after them.", "structure": {"cell": {"a": 5.323, "b": 5.515, "c": 9.806, "beta": 121.38}, "sites": [["Bi", "4e", 0.2205, 0.0469, 0.7396], ["Cu", "2a", 0, 0, 0], ["Ti", "2d", 0.5, 0, 0.5], ["O", "4e", 0.1569, 0.2028, 0.4565], ["O", "4e", 0.237, 0.7116, 0.4379], ["O", "4e", 0.3868, 0.0422, 0.2776]], "relaxed_in": "r²SCAN+U (U = 3 eV on Cu and 1.4 eV on Ti)", "starting_structure": "a calculated one from the Alexandria database"}, "values": {"magnetic_order": "antiferromagnetic", "kind_of_order_is_decided_in_this_method": true, "net_moment_μB_per_formula_unit": 0.0, "site_moments_μB": {"Cu": [0.7, -0.7], "O1": [0.06, -0.06], "O2": [0.06, -0.06]}, "with_spin_orbit": {"sizes_of_spin_moments_μB": {"Cu": 0.7}}, "without_it_on_the_same_k_points": {"sizes_of_spin_moments_μB": {"Cu": 0.7}}, "list_of_orders": [{"order": "the ground state's order (spins opposed in all of the Cu–Cu pairs at 5.32 Å, none at 5.51 Å and all at 5.63 Å)", "energy_meV_per_magnetic_atom": -5.0}, {"order": "spins opposed in all of the Cu–Cu pairs at 5.32 Å, none at 5.51 Å and half at 5.63 Å", "energy_meV_per_magnetic_atom": -5.0}, {"order": "spins opposed in all of the Cu–Cu pairs at 5.32 Å, none at 5.51 Å and none at 5.63 Å", "energy_meV_per_magnetic_atom": -4.9}, {"order": "spins opposed in none of the Cu–Cu pairs at 5.32 Å, all at 5.51 Å and half at 5.63 Å", "energy_meV_per_magnetic_atom": -4.1}, {"order": "parallel spins", "energy_meV_per_magnetic_atom": 0}]}, "ground_state": {"method": "r²SCAN+U", "program": "dft", "energy_above_hull_meV_per_atom": 78}, "notes_on_the_results": {"notes": ["By their coarse meshes of k-points, the list's energies can be several meV off.", "Spins are opposed in all of the Cu–Cu pairs at 5.32 Å and in none at 5.51 Å. The spins form alternating (1 0 −2) layers, 4.4 Å apart.", "This is the lowest state found from nine collinear starts. The list's distances and energies, per Cu, are from rougher runs with fewer k-points, on the structure relaxed from parallel spins. With the full k-points, and relaxed only where that promised a gain, this state lies 5.0 meV per Cu below parallel spins. Relaxing this order promised next to no gain, so its structure is the one to which the parallel start relaxed. The list leaves out further states, from +0.1 up.", "The electrons with a U may settle in several states, and this is the lowest that a search found in this cell."]}}